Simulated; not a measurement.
{"formula": "HfZrRhIr", "space_group": "F-43m", "property": "Bader charges", "method": {"name": "r²SCAN, with Bader's analysis of the density", "program": "our DFT code", "known_error": "In our tests on over 100 crystals, our DFT code's and VASP's mean charges of an element differed by 0.01 e in the median, and by about 0.3 e at most, in perchlorates, where our DFT code's match a calculation with all the electrons."}, "notes": ["A Bader charge is not an oxidation state: in a salt it's usually smaller, and in an alloy it also counts how the atoms share the space.", "Our own script averages the atoms' charges, and gives any maximum of the density on a bond between two like atoms of a non-metal or metalloid to those atoms.", "Electrons between the atoms, as in an electride, count as an atom's unless the density has a maximum there.", "The values leave out spin–orbit coupling."], "values": {"mean_charges_e": {"Hf": 1.68, "Zr": 1.68, "Rh": -1.32, "Ir": -2.04}, "mean_basin_volumes_Å3": {"Hf": 13.1, "Zr": 12.8, "Rh": 20.2, "Ir": 24.1}}, "structure": {"cell": {"a": 6.546}, "sites": [["Hf", "4a", 0, 0, 0], ["Zr", "4b", 0.5, 0.5, 0.5], ["Rh", "4c", 0.25, 0.25, 0.25], ["Ir", "4d", 0.75, 0.75, 0.75]], "relaxed_in": "r²SCAN", "starting_structure": "a calculated one from the Alexandria database"}, "ground_state": {"method": "r²SCAN", "program": "our DFT code", "energy_above_hull_meV_per_atom": 92, "magnetic_order": "none"}, "run_times": {"this_property": ["Our DFT code, r²SCAN single point with Bader charges (4 atoms, 14×14×14 k-mesh): 14 s on 4 vCPUs (AMD EPYC)."]}}